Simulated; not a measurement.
{"formula": "ZrAl2", "space_group": "P6_3/mmc", "property": "a structure, formation energy and energy above competing phases from up to four learned potentials", "method": {"name": "a look by learned potentials, starting from the crystal as relaxed in r²SCAN", "program": "UPET 0.3.1; MACE 0.3.16; ASE 3.30", "run_in": "the learned potential PET-MAD", "as_run": ["Learned potentials relaxed the crystal again, with its symmetry kept, so the structure and all values here come from their relaxations and not from DFT's. They give no moments and no gap. This is PET-MAD's structure."], "in_general": "Up to four learned potentials, and not DFT, relax the crystal, its elements and its likeliest competing phases: PET-MAD 1.6 and PET-OMATPES, which learned r²SCAN, and PET-OMat and MACE-MPA-0, which learned PBE. The first that suits it gives the values. None has dispersion or tells magnetic orders apart. For nine in ten dense, nonmagnetic crystals, volume was within 1% of r²SCAN's, and energy above competing phases within 25 meV per atom. ASE relaxes each structure, and our own scripts compare their energies. A gas is taken as a solid, with a fixed correction to r²SCAN's gas in the potentials that learned that functional."}, "notes": ["potential | learned from | space group | volume (Å³ per atom) | formation energy (eV per atom) | height above the lowest mixture (meV per atom) | height above the formula's lowest other listed structure (meV per atom)", "Fixed settings of the potentials' relaxations of a crystal and its competing phases, unless a run says otherwise: BFGS moves the atoms and the cell together, in steps of up to 0.15 Å, until the forces are under 0.003 eV/Å or ten energies in a row lie within 0.04 meV per atom. It stops after 300 steps, or fewer in a cell of over 20 atoms, and has then settled only if its energy moved by under 2 meV per atom in the last fifth of those steps."], "values": {"volume_in_a_learned_potential_at_its_own_relaxed_structure_in_Å³_per_atom": 17.43, "formation_energy_in_a_learned_potential_at_its_own_relaxed_structures_in_eV_per_atom": -0.62, "energy_above_competing_phases_in_a_learned_potential_at_its_own_relaxed_structures_in_meV_per_atom": -68}, "structure": {"cell": {"a": 5.283, "c": 8.728}, "sites": [["Zr", "4f", "1/3", "2/3", 0.0646], ["Al", "2a", 0, 0, 0], ["Al", "6h", 0.8292, 0.6584, 0.25]], "relaxed_in": "r²SCAN", "starting_structure": "a calculated one from the Materials Project"}, "notes_on_the_results": {"notes": ["Learned potentials relaxed the crystal again, with its symmetry kept, so the structure and all values here come from their relaxations and not from DFT's. They give no moments and no gap. This is PET-MAD's structure.", "Relaxed ZrAl₂: space group P6_3/mmc, 12 atoms in the primitive cell, 17.43 Å³ per atom, 4.61 g/cm³", "{\"group\": \"P6_3/mmc\", \"cell\": {\"a\": 5.273, \"c\": 8.685}, \"sites\": [[\"Zr\", \"4f\", \"1/3\", \"2/3\", 0.0646], [\"Al\", \"2a\", 0, 0, 0], [\"Al\", \"6h\", 0.8288, 0.6576, 0.25]]}", "Neighbours: Zr has 12 Al (6 at 3.09, 3 at 3.10 and 3 at 3.11 Å) and 4 Zr (1 at 3.22 and 3 at 3.24 Å). Al1 has 6 Al at 2.68 Å and 6 Zr at 3.10 Å [icosahedron]. Al2 has 6 Al (2 at 2.56, 2 at 2.68 and 2 at 2.71 Å) and 6 Zr (4 at 3.09 and 2 at 3.11 Å) [icosahedron].", "PET-MAD | r²SCAN | P6_3/mmc | 17.43 | −0.620 | −68 | −65", "PET-OMATPES | r²SCAN | P6_3/mmc | 17.55 | −0.604 | −50 | −41", "PET-OMat | PBE | P6_3/mmc | 17.74 | −0.536 | −28 | −13", "MACE-MPA-0 | PBE | P6_3/mmc | 17.69 | −0.535 | −30 | −25", "Each potential's energies are on its own scale. It relaxed the elements too, and the listed phases that were likeliest to compete: 7 compounds of other formulas and 2 other structures of this formula. In PET-MAD the energy above these competing phases is −68 meV per atom, which is the height above the mixture.", "In PET-MAD, PET-OMATPES and PET-OMat, the lowest mixture is 56% Zr₂Al₃ (from the Materials Project, space group Fdd2) and 44% ZrAl₃ (from the Materials Project, space group I4/mmm), by atoms. In MACE-MPA-0, it is 67% Zr₃Al₅ (structure by analogy, space group Cmcm) and 33% ZrAl₃ (from the Materials Project, space group I4/mmm), by atoms. In PET-MAD, PET-OMATPES and MACE-MPA-0, the formula's lowest other listed structure is ZrAl₂ (structure by analogy, space group Cmmm). In PET-OMat, it is ZrAl₂ (structure by analogy, space group I4_1/amd).", "Relaxing the crystal took 9 steps in PET-MAD, 9 steps in PET-OMATPES (from PET-MAD's result), 10 steps in PET-OMat and 9 steps in MACE-MPA-0."]}, "run_times": {"this_calculation": ["The learned potentials MACE-MPA-0, PET-MAD, PET-OMat and PET-OMATPES, relaxation in each, 14 runs: from 16 s (1 atom) to 37 s (16 atoms) on 4 vCPUs, summing to 6.6 min."]}}